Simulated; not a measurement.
{"formula": "Co5PdPt2", "space_group": "I4/mmm", "property": "magnetocrystalline anisotropy and orbital moments", "method": {"name": "r²SCAN with spin–orbit coupling, in the projected form, by second variation, summed by tetrahedra, without the spins' canting", "program": "dft", "known_error": "On 20 ferromagnetic metals in our tests, given their measured structures and orders, it had the measured easy direction for 16 and the anisotropy constant within a factor of two for 10, but another order can reverse its sign. r²SCAN has no unique form for spins that can tilt. On 60 random magnets with small cells, in the DFT code but with smearing, older PAW data and coarser k-meshes, the spin–orbit part in its multicollinear form, which we trust less, differed from the projected form's by a median of 21%, and had the other sign for 6."}, "notes": ["The anisotropy is for 0 K, and includes the dipolar energy. We haven't tested the orbital moments against measurements.", "An element's sites are numbered as they come in the structure.", "The remaining notes are on the crystal's structure and ground state.", "r²SCAN puts the magnetic metals Cr, Fe and Co too low in energy beside many of their compounds, so one that has been made can seem unstable, most of all where that element is among its competing phases.", "r²SCAN can give a metal moments that are too large, or that the real one lacks, and can choose the wrong order."], "caution": "Some of these results are doubtful; see the notes after them.", "structure": {"cell": {"a": 5.258, "c": 7.349}, "sites": [["Co", "2a", 0, 0, 0], ["Co", "8f", 0.25, 0.25, 0.25], ["Pd", "2b", 0, 0, 0.5], ["Pt", "4c", 0, 0.5, 0]], "relaxed_in": "r²SCAN", "starting_structure": "a calculated one from the Alexandria database"}, "values": {"anisotropy_constant_MJ_per_m3": 0.18, "anisotropy_energy_meV_per_magnetic_atom": 0.023, "easy_axis": "c", "direction_is_clear_of_the_k_point_error": false, "spin_magnetisation_T": 1.28, "orbital_moments_μB": {"spins along c": {"Co1": 0.056, "Co2": 0.095, "Pd": -0.001, "Pt": 0.107}, "spins along a": {"Co1": 0.078, "Co2": 0.091, "Pd": 0.01, "Pt": 0.109}}}, "ground_state": {"method": "r²SCAN", "program": "dft", "energy_above_hull_meV_per_atom": 72, "magnetic_order": "ferromagnetic"}, "notes_on_the_results": {"notes": ["Spin–orbit coupling is added to the collinear state by second variation. In r²SCAN the spin moments within atomic spheres are Co1 2.05, Co2 2.15, Pd 0.31, Pt 0.40 μB. The magnetic atoms are taken to be those of Co1 and Co2.", "The easy axis comes out as c. Spins at right angles to it, along a, cost 0.0228 meV per magnetic atom more, so K = 0.180 MJ/m³, to within about 0.146 from the k-points and how they are summed. K is too near its error, so which direction is easier isn't settled.", "In meV per magnetic atom, the energy along a less that along c is made of +0.0368 from spin–orbit coupling in second variation with smearing, −0.0059 from removing the smearing and −0.0081 from the dipolar fields between the atoms (without a sample's shape). Half the change in each element's spin–orbit energy is Co −0.2144, Pd +0.0440, Pt +0.1657. That splits what two elements cause together equally between them, and would add up to the first part if second order were exact.", "Orbital moments are means over a site's atoms, projected on orthogonalised (Löwdin) atomic orbitals, in second variation, and positive where parallel to the atom's spin.", "The anisotropy field 2|K|/M would be 0.353 T and the hardness 0.37, but no field, magnetic hardness or energy product is given as a value, since K's sign isn't settled.", "The elements' parts nearly cancel, so second variation may be far off a self-consistent result.", "The dipolar part is summed over the spin density of the run without spin–orbit coupling. It leaves out each atom's field on itself, taking an atom to be all the points that lie nearest to it. With touching spheres as the atoms, it would be −0.0079 meV per magnetic atom, in place of −0.0081.", "In its projected form, r²SCAN sees the spin density only along the direction that is being tested, so a tilt of the spins away from that direction has no exchange field. Symmetry lets the spins cant when they lie along some of these directions. The projected form leaves out the energy of that canting, which can exceed the whole anisotropy, and reverse its sign.", "By the DFT code's own check, second variation's spin–orbit part may be off even in sign, through terms of higher order in the coupling or too coarse a k-mesh.", "The finest k-mesh has 9,261 points. The directions' energies are summed on it by tetrahedra, which have no smearing but converge more slowly with the k-mesh. The density, the spin and orbital moments and the elements' shares have a Gaussian smearing of 0.1 eV. The PAW data and the cutoff, of 627 eV, are the defaults of the DFT code.", "The remaining notes are on the crystal's structure and ground state.", "The search of magnetic orders also led to another form, with space group I4mm and 12.76 Å³ per atom, which is 3 meV per atom lower."]}, "run_times": {"this_property": ["r²SCAN single point (8 atoms, 7×7×7 k-mesh, spin-polarised): 38 s on 4 vCPUs (Intel Xeon).", "NumPy and SciPy, dipolar sum over the spin density: 3 s on 4 vCPUs (Intel Xeon).", "r²SCAN single point with force-theorem magnetic anisotropy, continued from the converged state, 2 runs (8 atoms, 7×7×7 k-mesh, spin-polarised): 2.2 min (14×14×14 k-mesh for the non-self-consistent bands) and 4.0 min (21×21×21 k-mesh for the non-self-consistent bands) on 4 vCPUs (Intel Xeon).", "Together these used 28 vCPU-minutes."]}}